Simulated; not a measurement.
{"material": "amorphous Zr₀.₉Zn₀.₁O₁.₃₈N₀.₃₅ on Si", "family": "amorphous insulators on silicon, germanium and other cubic channels", "design": {"channel": "Si", "host": "Zr", "guest": "Zn", "share": 0.1, "nitrogen": 0.2}, "what": "one periodic stack of amorphous Zr₀.₉Zn₀.₁O₁.₃₈N₀.₃₅ and Si(001), with two interfaces", "formula": "Zn4Zr38N18O69Si88", "method": "A stack is periodic, with two abrupt interfaces on Si(001), and has no native oxide, interlayer, hydrogen or fixed charge. The insulator has just enough extra anions to take the electrons of the faces' cut bonds. The insulator was melted and quenched between the faces by the learned potential PET-MAD, with every mass set to 25 u, under restraints that keep the channel whole, its back bonds free of anions, the anions apart and the film unpolarised. Then r²SCAN relaxed it for up to about eight steps at one k-point, with the channel's inner planes held, and lined up the two sides by the potentials at their atoms. The insulator's edges are medians over 6 cells of the glass alone, which PET-MAD quenched and r²SCAN relaxed. They are from PBE0 with 1/ε∞ of exact exchange, in one snapshot of PET-MAD's zero-point and 300 K vibrations. The channel's edges are HSE06's at r²SCAN's lattice, with the valence edge raised as spin–orbit coupling raises r²SCAN's. The code is our DFT code, but for the channel's lattice and spin–orbit shift and the glass's ε∞, which are VASP's.", "check_against_measurements": {"summary": "This method failed its check, against internal photoemission from one group on 12 channels and photoemission from seven groups on silicon. Between channels, a change in the insulator's conduction edge over the channel's valence edge was 0.68 eV off (root mean square), where 0.5 was allowed and predicting no change gives 0.70. A change of insulator was 0.69 eV off for electrons, against 0.64, and 0.87 for holes, against 0.92. Without silica, both were about twice as far off as predicting no change. Against internal photoemission, the conduction edges of insulators other than silica lay 0.5 eV too low on silicon, on average, and 0.5 eV too high on germanium. Barriers for holes were 0.7 eV too high on average, and Al₂O₃'s and HfO₂'s on silicon 0.9 to 2.3 eV too high. Nine of the alloy channels weren't compared, SiGe among them. The channel's gap, which the barrier for electrons subtracts, is unchecked, as are the density, the permittivity and the bonds.", "properties": {}}, "caveats": ["The potential feels no long-range field, and it sets where the ions near the interface end up, and so the interface's dipole. Melting eight pairs again in r²SCAN moved their mean barriers by up to 0.7 eV, and the standard errors leave that out.", "A stack has a gap if r²SCAN gives it over 0.3 eV at its one k-point. The others are averaged in, and the mean is unsound if they are the majority.", "By our own rule, a cell is partly crystallised if its cations' strongest Bragg peak is over half a perfect crystal's. Glassy ones have 0.15 to 0.4 of it, and some lie between.", "The hybrid's gaps of these glasses can miss those of real films by about 2 eV either way. Silica's is 9.9 eV against a measured 8.9 (Afanas'ev and Stesmans, 2000)."], "why_null": "On silicon, melts by this potential put the conduction edges of Al₂O₃, AlN and ZrO₂ 0.9 to 1.7 eV below those from internal photoemission, so such melts' barriers are left null where the cations are mostly Al or mostly Zr.", "against_photoemission": "This very pair wasn't compared. In the check's ZrO₂ on Si, the insulator's conduction edge over the channel's valence edge is 0.57 eV below the median of 3 series of measurements (whose values span 1.0 eV), and the barrier for holes is 0.30 eV above the median of 3 series of measurements (whose values span 0.6 eV). Nitrogen moves the valence edge, and this design may miss by another amount.", "this_stack": {"electron_barrier_ev": null, "hole_barrier_ev": null, "r2scan_gap_at_one_k_point_ev": 0.588}, "mean_of_all_stacks": {"electron_barrier_ev": null, "hole_barrier_ev": null, "percent_with_a_gap": 100.0}, "partly_crystallised": false, "strongest_bragg_peak_of_the_cations": 0.34, "mean_atom_of_the_channel_faces": {"bonds_to_insulator_anions": 1.938, "bonds_to_insulator_cations": 0.062, "bonds_along_the_face": 0.0, "share_with_under_four_bonds": 0.062}, "largest_force_left_ev_angstrom": 0.341, "quench_ps": 13.8, "structure_from_learned_potential": {"lattice_angstrom": [[10.88, 0.0, 0.0], [0.0, 10.88, 0.0], [0.0, 0.0, 30.697]], "sites_fractional": [["Si", 0.9761, 0.9746, 0.4437], ["Si", 0.2724, 0.2667, 0.4426], ["Si", 0.9523, 0.4697, 0.4465], ["Si", 0.2487, 0.745, 0.4346], ["Si", 0.5501, 0.0518, 0.451], ["Si", 0.7552, 0.2542, 0.4378], ["Si", 0.479, 0.476, 0.4409], ["Si", 0.7617, 0.7697, 0.4469], ["Si", 0.1155, 0.3736, 0.4041], ["Si", 0.3875, 0.1259, 0.4016], ["Si", 0.1212, 0.8771, 0.3978], ["Si", 0.3803, 0.6217, 0.3963], ["Si", 0.6236, 0.3753, 0.3961], ["Si", 0.8784, 0.1205, 0.3975], ["Si", 0.6265, 0.8877, 0.4036], ["Si", 0.863, 0.6217, 0.4006], ["Si", 0.0025, 0.2498, 0.3551], ["Si", 0.2561, 0.0023, 0.3563], ["Si", 0.9963, 0.7443, 0.3553], ["Si", 0.2425, 0.4968, 0.3558], ["Si", 0.4991, 0.2489, 0.3533], ["Si", 0.7498, 0.9988, 0.3543], ["Si", 0.5048, 0.758, 0.3562], ["Si", 0.7471, 0.5015, 0.3533], ["Si", 0.125, 0.125, 0.3101], ["Si", 0.375, 0.375, 0.3101], ["Si", 0.125, 0.625, 0.3101], ["Si", 0.375, 0.875, 0.3101], ["Si", 0.625, 0.125, 0.3101], ["Si", 0.875, 0.375, 0.3101], ["Si", 0.625, 0.625, 0.3101], ["Si", 0.875, 0.875, 0.3101], ["Si", 0.0, 0.0, 0.2658], ["Si", 0.25, 0.25, 0.2658], ["Si", 0.0, 0.5, 0.2658], ["Si", 0.25, 0.75, 0.2658], ["Si", 0.5, 0.0, 0.2658], ["Si", 0.75, 0.25, 0.2658], ["Si", 0.5, 0.5, 0.2658], ["Si", 0.75, 0.75, 0.2658], ["Si", 0.125, 0.375, 0.2215], ["Si", 0.375, 0.125, 0.2215], ["Si", 0.125, 0.875, 0.2215], ["Si", 0.375, 0.625, 0.2215], ["Si", 0.625, 0.375, 0.2215], ["Si", 0.875, 0.125, 0.2215], ["Si", 0.625, 0.875, 0.2215], ["Si", 0.875, 0.625, 0.2215], ["Si", 0.0, 0.25, 0.1772], ["Si", 0.25, 0.0, 0.1772], ["Si", 0.0, 0.75, 0.1772], ["Si", 0.25, 0.5, 0.1772], ["Si", 0.5, 0.25, 0.1772], ["Si", 0.75, 0.0, 0.1772], ["Si", 0.5, 0.75, 0.1772], ["Si", 0.75, 0.5, 0.1772], ["Si", 0.125, 0.125, 0.1329], ["Si", 0.375, 0.375, 0.1329], ["Si", 0.125, 0.625, 0.1329], ["Si", 0.375, 0.875, 0.1329], ["Si", 0.625, 0.125, 0.1329], ["Si", 0.875, 0.375, 0.1329], ["Si", 0.625, 0.625, 0.1329], ["Si", 0.875, 0.875, 0.1329], ["Si", 0.9964, 0.9991, 0.0887], ["Si", 0.2552, 0.2468, 0.091], ["Si", 0.9955, 0.5094, 0.0895], ["Si", 0.2523, 0.744, 0.0863], ["Si", 0.5068, 0.9986, 0.0886], ["Si", 0.7508, 0.2472, 0.0853], ["Si", 0.5028, 0.5059, 0.0855], ["Si", 0.7426, 0.7524, 0.0853], ["Si", 0.1385, 0.3882, 0.0528], ["Si", 0.3837, 0.1257, 0.0467], ["Si", 0.1138, 0.8661, 0.046], ["Si", 0.3849, 0.6338, 0.0368], ["Si", 0.6224, 0.3745, 0.0403], ["Si", 0.8794, 0.1183, 0.0397], ["Si", 0.6212, 0.8834, 0.037], ["Si", 0.8724, 0.6306, 0.0407], ["Si", 0.0067, 0.2778, 0.0099], ["Si", 0.2424, 0.0009, 0.0112], ["Si", 0.9781, 0.7724, 0.9937], ["Si", 0.2789, 0.4714, 0.0016], ["Si", 0.4828, 0.2604, 0.9962], ["Si", 0.7736, 0.9775, 0.9896], ["Si", 0.4537, 0.8139, 0.9899], ["Si", 0.7783, 0.4732, 0.9977], ["N", 0.4903, 0.8433, 0.9363], ["O", 0.0262, 0.6066, 0.6705], ["O", 0.4343, 0.1123, 0.7909], ["N", 0.0302, 0.1707, 0.8987], ["O", 0.1404, 0.79, 0.688], ["Zr", 0.9681, 0.5254, 0.8188], ["Zr", 0.6962, 0.2847, 0.8257], ["O", 0.8534, 0.3579, 0.4589], ["O", 0.7861, 0.4635, 0.8112], ["Zr", 0.6034, 0.6075, 0.537], ["O", 0.2461, 0.7373, 0.4862], ["N", 0.8881, 0.8835, 0.9693], ["O", 0.9047, 0.0736, 0.5821], ["Zr", 0.6219, 0.1109, 0.5373], ["O", 0.9062, 0.8625, 0.6497], ["O", 0.2176, 0.9684, 0.7281], ["Zr", 0.9925, 0.1982, 0.6221], ["N", 0.3878, 0.4045, 0.7728], ["N", 0.6458, 0.3204, 0.7601], ["O", 0.7102, 0.8393, 0.794], ["O", 0.6534, 0.6472, 0.6045], ["N", 0.4185, 0.3622, 0.6816], ["O", 0.4858, 0.5456, 0.9175], ["Zr", 0.5528, 0.0562, 0.9107], ["O", 0.1535, 0.165, 0.8078], ["Zr", 0.576, 0.9777, 0.8041], ["O", 0.8265, 0.1725, 0.7909], ["Zr", 0.8685, 0.6487, 0.909], ["O", 0.1294, 0.9179, 0.9144], ["O", 0.2906, 0.6613, 0.7454], ["O", 0.6048, 0.2037, 0.685], ["O", 0.4927, 0.8987, 0.8581], ["O", 0.6267, 0.1094, 0.8513], ["Zr", 0.4536, 0.3695, 0.9136], ["O", 0.9347, 0.5647, 0.7522], ["O", 0.6373, 0.8841, 0.6499], ["O", 0.9213, 0.6124, 0.5948], ["O", 0.9115, 0.6957, 0.8461], ["O", 0.0107, 0.6916, 0.9494], ["Zr", 0.5232, 0.7096, 0.8897], ["O", 0.2798, 0.2099, 0.7371], ["O", 0.321, 0.8954, 0.9835], ["N", 0.5481, 0.225, 0.946], ["O", 0.5999, 0.4061, 0.6052], ["O", 0.9917, 0.8093, 0.5536], ["Zr", 0.187, 0.5447, 0.899], ["N", 0.5044, 0.9977, 0.5005], ["Zr", 0.267, 0.719, 0.8163], ["Zr", 0.9062, 0.851, 0.8021], ["Zr", 0.7608, 0.4925, 0.614], ["O", 0.2039, 0.7114, 0.5929], ["O", 0.589, 0.578, 0.7417], ["Zr", 0.5222, 0.256, 0.6277], ["O", 0.8813, 0.8614, 0.4557], ["N", 0.3537, 0.0886, 0.9048], ["Zr", 0.4864, 0.2367, 0.7391], ["N", 0.6635, 0.1618, 0.4701], ["Zr", 0.2073, 0.1974, 0.926], ["O", 0.8715, 0.3299, 0.7216], ["Zr", 0.4156, 0.5186, 0.719], ["Zr", 0.0319, 0.9655, 0.6903], ["Zr", 0.5237, 0.7639, 0.6278], ["Zr", 0.0507, 0.9906, 0.5533], ["Zr", 0.9706, 0.9901, 0.9123], ["O", 0.4672, 0.66, 0.8224], ["O", 0.8793, 0.3447, 0.6264], ["Zn", 0.5753, 0.7285, 0.7748], ["N", 0.9322, 0.9791, 0.8473], ["Zr", 0.2685, 0.042, 0.7846], ["O", 0.7041, 0.9506, 0.5594], ["Zr", 0.1031, 0.6389, 0.7304], ["Zr", 0.3327, 0.8255, 0.7071], ["Zr", 0.9746, 0.1713, 0.8319], ["Zr", 0.2404, 0.2816, 0.6766], ["Zr", 0.2952, 0.1572, 0.5496], ["O", 0.2476, 0.2113, 0.4904], ["N", 0.9932, 0.497, 0.8898], ["O", 0.1173, 0.1751, 0.5719], ["O", 0.791, 0.5189, 0.6786], ["Zr", 0.9256, 0.3482, 0.9207], ["O", 0.1701, 0.096, 0.9794], ["O", 0.2108, 0.5409, 0.9615], ["O", 0.3682, 0.3805, 0.4497], ["N", 0.2562, 0.9744, 0.5535], ["O", 0.5485, 0.366, 0.8549], ["O", 0.2543, 0.9044, 0.8295], ["Zn", 0.4744, 0.4845, 0.8176], ["N", 0.154, 0.4345, 0.7213], ["O", 0.1061, 0.354, 0.6387], ["O", 0.5202, 0.5249, 0.4881], ["O", 0.0986, 0.1402, 0.6748], ["O", 0.3315, 0.1773, 0.625], ["O", 0.3844, 0.8957, 0.6498], ["O", 0.0747, 0.311, 0.9623], ["O", 0.4325, 0.6745, 0.6762], ["O", 0.4459, 0.8636, 0.76], ["O", 0.4742, 0.2134, 0.5575], ["O", 0.0307, 0.0227, 0.4891], ["Zr", 0.8935, 0.6542, 0.5322], ["O", 0.1014, 0.9458, 0.6224], ["Zr", 0.2023, 0.3531, 0.7793], ["O", 0.7221, 0.0322, 0.9432], ["Zr", 0.7665, 0.9845, 0.6225], ["N", 0.3609, 0.3517, 0.9783], ["O", 0.7645, 0.5145, 0.544], ["O", 0.9862, 0.5507, 0.4899], ["O", 0.0801, 0.7517, 0.7846], ["N", 0.7169, 0.7255, 0.4993], ["Zr", 0.7662, 0.171, 0.7256], ["Zn", 0.5907, 0.8552, 0.5228], ["Zn", 0.271, 0.0001, 0.6218], ["O", 0.8348, 0.2772, 0.8699], ["O", 0.2699, 0.371, 0.8918], ["O", 0.0241, 0.3515, 0.8086], ["O", 0.8791, 0.3562, 0.9929], ["O", 0.6298, 0.0679, 0.75], ["N", 0.4759, 0.7494, 0.5588], ["N", 0.2823, 0.7017, 0.8817], ["Zr", 0.9767, 0.4323, 0.6803], ["O", 0.8632, 0.0976, 0.6702], ["O", 0.7017, 0.7073, 0.8949], ["Zr", 0.3076, 0.9024, 0.8998], ["O", 0.1721, 0.541, 0.8189], ["Zr", 0.2958, 0.7908, 0.547], ["Zr", 0.7506, 0.4748, 0.7441], ["Zr", 0.0397, 0.7448, 0.623], ["O", 0.7878, 0.498, 0.9436], ["O", 0.6591, 0.1408, 0.6048], ["O", 0.9394, 0.9482, 0.7463]]}, "structure_after_r2scan": {"lattice_angstrom": [[10.88, 0.0, 0.0], [0.0, 10.88, 0.0], [0.0, 0.0, 30.697]], "sites_fractional": [["Si", 0.973, 0.971, 0.4438], ["Si", 0.269, 0.2629, 0.443], ["Si", 0.95, 0.462, 0.4465], ["Si", 0.243, 0.7398, 0.4334], ["Si", 0.5469, 0.0488, 0.4507], ["Si", 0.7511, 0.2496, 0.439], ["Si", 0.4728, 0.4717, 0.4402], ["Si", 0.7606, 0.7652, 0.4469], ["Si", 0.1133, 0.3692, 0.4043], ["Si", 0.3856, 0.1249, 0.402], ["Si", 0.1184, 0.8772, 0.3975], ["Si", 0.379, 0.6195, 0.3956], ["Si", 0.6215, 0.3725, 0.3971], ["Si", 0.8754, 0.1185, 0.3984], ["Si", 0.6254, 0.8852, 0.404], ["Si", 0.8621, 0.6169, 0.4013], ["Si", 0.9998, 0.2468, 0.3551], ["Si", 0.2556, 0.0017, 0.356], ["Si", 0.9941, 0.7415, 0.3553], ["Si", 0.2398, 0.4939, 0.3555], ["Si", 0.4979, 0.2478, 0.3534], ["Si", 0.7489, 0.9973, 0.3543], ["Si", 0.5042, 0.7572, 0.3558], ["Si", 0.7447, 0.4989, 0.3535], ["Si", 0.125, 0.125, 0.3101], ["Si", 0.375, 0.375, 0.3101], ["Si", 0.125, 0.625, 0.3101], ["Si", 0.375, 0.875, 0.3101], ["Si", 0.625, 0.125, 0.3101], ["Si", 0.875, 0.375, 0.3101], ["Si", 0.625, 0.625, 0.3101], ["Si", 0.875, 0.875, 0.3101], ["Si", 0.0, 0.0, 0.2658], ["Si", 0.25, 0.25, 0.2658], ["Si", 0.0, 0.5, 0.2658], ["Si", 0.25, 0.75, 0.2658], ["Si", 0.5, 0.0, 0.2658], ["Si", 0.75, 0.25, 0.2658], ["Si", 0.5, 0.5, 0.2658], ["Si", 0.75, 0.75, 0.2658], ["Si", 0.125, 0.375, 0.2215], ["Si", 0.375, 0.125, 0.2215], ["Si", 0.125, 0.875, 0.2215], ["Si", 0.375, 0.625, 0.2215], ["Si", 0.625, 0.375, 0.2215], ["Si", 0.875, 0.125, 0.2215], ["Si", 0.625, 0.875, 0.2215], ["Si", 0.875, 0.625, 0.2215], ["Si", 0.0, 0.25, 0.1772], ["Si", 0.25, 0.0, 0.1772], ["Si", 0.0, 0.75, 0.1772], ["Si", 0.25, 0.5, 0.1772], ["Si", 0.5, 0.25, 0.1772], ["Si", 0.75, 0.0, 0.1772], ["Si", 0.5, 0.75, 0.1772], ["Si", 0.75, 0.5, 0.1772], ["Si", 0.125, 0.125, 0.1329], ["Si", 0.375, 0.375, 0.1329], ["Si", 0.125, 0.625, 0.1329], ["Si", 0.375, 0.875, 0.1329], ["Si", 0.625, 0.125, 0.1329], ["Si", 0.875, 0.375, 0.1329], ["Si", 0.625, 0.625, 0.1329], ["Si", 0.875, 0.875, 0.1329], ["Si", 0.9967, 0.9972, 0.0888], ["Si", 0.2544, 0.2476, 0.0919], ["Si", 0.9986, 0.5059, 0.0888], ["Si", 0.2522, 0.7445, 0.0872], ["Si", 0.5071, 0.9977, 0.0896], ["Si", 0.7528, 0.2485, 0.0871], ["Si", 0.5025, 0.5054, 0.0856], ["Si", 0.7435, 0.751, 0.085], ["Si", 0.1418, 0.3855, 0.0514], ["Si", 0.3847, 0.1273, 0.0496], ["Si", 0.1132, 0.8622, 0.0462], ["Si", 0.382, 0.6339, 0.0375], ["Si", 0.6247, 0.3713, 0.0419], ["Si", 0.8797, 0.1222, 0.0417], ["Si", 0.6206, 0.8834, 0.0377], ["Si", 0.8736, 0.627, 0.0404], ["Si", 0.0123, 0.2712, 0.0094], ["Si", 0.2466, 0.9998, 0.0154], ["Si", 0.9731, 0.7734, 0.994], ["Si", 0.2803, 0.4724, 0.0009], ["Si", 0.4846, 0.2578, 0.9986], ["Si", 0.7722, 0.9866, 0.9935], ["Si", 0.454, 0.8094, 0.9915], ["Si", 0.7808, 0.4654, 0.9996], ["N", 0.4822, 0.8263, 0.9366], ["O", 0.021, 0.5854, 0.6682], ["O", 0.4199, 0.0957, 0.7933], ["N", 0.9948, 0.1512, 0.9009], ["O", 0.1308, 0.7721, 0.6879], ["Zr", 0.9658, 0.5154, 0.8175], ["Zr", 0.6869, 0.2707, 0.8257], ["O", 0.8507, 0.3519, 0.4602], ["O", 0.7806, 0.4506, 0.8098], ["Zr", 0.5988, 0.6011, 0.5356], ["O", 0.2352, 0.7264, 0.4847], ["N", 0.89, 0.8957, 0.9773], ["O", 0.8974, 0.0573, 0.583], ["Zr", 0.6152, 0.1, 0.5378], ["O", 0.8988, 0.8429, 0.6499], ["O", 0.2064, 0.9502, 0.7287], ["Zr", 0.985, 0.1822, 0.6226], ["N", 0.3798, 0.3866, 0.7742], ["N", 0.6344, 0.3053, 0.7606], ["O", 0.695, 0.8234, 0.7949], ["O", 0.6362, 0.6257, 0.6045], ["N", 0.4096, 0.3413, 0.6836], ["O", 0.4383, 0.5196, 0.9077], ["Zr", 0.5514, 0.04, 0.913], ["O", 0.1412, 0.1467, 0.8125], ["Zr", 0.562, 0.9624, 0.8053], ["O", 0.8153, 0.1527, 0.791], ["Zr", 0.8588, 0.6298, 0.9083], ["O", 0.1345, 0.954, 0.9155], ["O", 0.2795, 0.6457, 0.7461], ["O", 0.5944, 0.1822, 0.6863], ["O", 0.4803, 0.8766, 0.8586], ["O", 0.6193, 0.0902, 0.8528], ["Zr", 0.4329, 0.3311, 0.9131], ["O", 0.9293, 0.5385, 0.749], ["O", 0.6309, 0.8609, 0.6492], ["O", 0.9111, 0.602, 0.5943], ["O", 0.8877, 0.6748, 0.8451], ["O", 0.9912, 0.7121, 0.9444], ["Zr", 0.5068, 0.6867, 0.8897], ["O", 0.2653, 0.1918, 0.7394], ["O", 0.3278, 0.8979, 0.9875], ["N", 0.5399, 0.2039, 0.9495], ["O", 0.597, 0.3828, 0.6081], ["O", 0.9893, 0.7953, 0.5534], ["Zr", 0.1925, 0.5199, 0.8983], ["N", 0.4982, 0.9927, 0.5003], ["Zr", 0.2541, 0.7014, 0.8172], ["Zr", 0.8882, 0.83, 0.8027], ["Zr", 0.7528, 0.4776, 0.6134], ["O", 0.2014, 0.6991, 0.5938], ["O", 0.5784, 0.5613, 0.7422], ["Zr", 0.5122, 0.2368, 0.6293], ["O", 0.8777, 0.8588, 0.4568], ["N", 0.356, 0.0781, 0.9038], ["Zr", 0.476, 0.2187, 0.7409], ["N", 0.6586, 0.157, 0.4711], ["Zr", 0.1829, 0.1542, 0.9231], ["O", 0.8583, 0.31, 0.7212], ["Zr", 0.4047, 0.5001, 0.7198], ["Zr", 0.0207, 0.9485, 0.6902], ["Zr", 0.5104, 0.7464, 0.6275], ["Zr", 0.0432, 0.9773, 0.5531], ["Zr", 0.9511, 0.9725, 0.913], ["O", 0.454, 0.6434, 0.8225], ["O", 0.8723, 0.3296, 0.626], ["Zn", 0.5612, 0.7125, 0.7744], ["N", 0.9202, 0.9579, 0.8475], ["Zr", 0.2542, 0.0273, 0.7847], ["O", 0.6963, 0.9368, 0.5591], ["Zr", 0.0949, 0.6195, 0.7285], ["Zr", 0.3228, 0.8092, 0.7073], ["Zr", 0.9591, 0.1571, 0.8325], ["Zr", 0.23, 0.2638, 0.6781], ["Zr", 0.2881, 0.1446, 0.5491], ["O", 0.2416, 0.2049, 0.4907], ["N", 0.9899, 0.4845, 0.8903], ["O", 0.11, 0.1601, 0.5726], ["O", 0.7824, 0.502, 0.6782], ["Zr", 0.917, 0.3357, 0.9213], ["O", 0.1768, 0.1001, 0.9849], ["O", 0.1975, 0.5305, 0.9617], ["O", 0.3637, 0.3762, 0.452], ["N", 0.249, 0.9608, 0.5536], ["O", 0.5402, 0.3442, 0.8563], ["O", 0.242, 0.8883, 0.8289], ["Zn", 0.4631, 0.4663, 0.8204], ["N", 0.1491, 0.4198, 0.7225], ["O", 0.0978, 0.3365, 0.6403], ["O", 0.5141, 0.5217, 0.4874], ["O", 0.085, 0.1259, 0.6769], ["O", 0.3207, 0.1607, 0.6267], ["O", 0.3767, 0.8809, 0.6507], ["O", 0.0698, 0.2903, 0.9595], ["O", 0.4205, 0.6571, 0.6768], ["O", 0.4358, 0.8482, 0.7601], ["O", 0.4652, 0.1999, 0.5596], ["O", 0.0259, 0.0181, 0.4899], ["Zr", 0.8878, 0.6423, 0.5313], ["O", 0.093, 0.9325, 0.6234], ["Zr", 0.194, 0.3347, 0.7814], ["O", 0.7269, 0.0263, 0.9437], ["Zr", 0.7573, 0.9652, 0.622], ["N", 0.3757, 0.3614, 0.9806], ["O", 0.7567, 0.5046, 0.5438], ["O", 0.9856, 0.5387, 0.4909], ["O", 0.0635, 0.7096, 0.7885], ["N", 0.7141, 0.7186, 0.4992], ["Zr", 0.7531, 0.1539, 0.7252], ["Zn", 0.5821, 0.8467, 0.5208], ["Zn", 0.2636, 0.9832, 0.6211], ["O", 0.8251, 0.2732, 0.8687], ["O", 0.2504, 0.3314, 0.8941], ["O", 0.0144, 0.3369, 0.8083], ["O", 0.8845, 0.3521, 0.9944], ["O", 0.6151, 0.0561, 0.7526], ["N", 0.4683, 0.7413, 0.5579], ["N", 0.265, 0.6927, 0.8823], ["Zr", 0.9654, 0.4147, 0.6812], ["O", 0.8525, 0.0756, 0.6716], ["O", 0.6848, 0.6776, 0.8979], ["Zr", 0.305, 0.8926, 0.8978], ["O", 0.1743, 0.5148, 0.8228], ["Zr", 0.2871, 0.7766, 0.546], ["Zr", 0.7405, 0.4589, 0.744], ["Zr", 0.0335, 0.7289, 0.6227], ["O", 0.7805, 0.483, 0.9451], ["O", 0.6476, 0.1194, 0.6063], ["O", 0.9359, 0.919, 0.7472]]}, "definitions": "The barrier for holes is the channel's valence edge less the insulator's, and that for electrons is the insulator's conduction edge less the channel's. By our own rule, the glass's valence edge passes over one filled level for every 20 anions, which in oxides usually puts it 0.2 to 0.7 eV under the highest, and with nitrogen can put it further. Its conduction edge passes over up to as many empty levels that are spread over fewer than ten atoms.", "run_times": ["r²SCAN and HSE06 on the channel's crystal in our DFT code (8 atoms): 26 s on 16 vCPUs (Intel Xeon).", "melt, quench and vibrations of the glass with PET-MAD, 6 runs (109 atoms): 1,376 to 2,894 s each on 4 vCPUs (AMD EPYC, Intel Xeon).", "r²SCAN relaxation of the glass in our DFT code, 6 runs (109 atoms): 301 to 935 s each on 16 vCPUs (Intel Xeon).", "levels of the glass in our DFT code, once with HSE06 and twice with dielectric-dependent PBE0, 6 runs (109 atoms): 356 to 609 s each on 16 vCPUs (AMD EPYC, Intel Xeon).", "melt and quench of the insulator on the channel with PET-MAD, 10 runs (217 atoms): 584 to 1,209 s each on 16 vCPUs (AMD EPYC, Intel Xeon).", "r²SCAN relaxation of the stack in our DFT code, 10 runs (217 atoms): 123 to 539 s each on 16 vCPUs (Intel Xeon)."]}